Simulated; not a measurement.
{"formula": "As2Se3", "space_group": "P2_1/c", "property": "a dopant's or impurity's charge states, levels and formation energy", "of": {"defect": "interstitial Co"}, "series": ["Guests between the atoms in As2Se3 (P2_1/c)", "Co between the atoms in different crystals"], "results": {"r²SCAN+rVV10": {"method": {"name": "r²SCAN+rVV10 supercell at one k-point, searched from several starting structures in PBEsol, corrected for its size, and set against HSE06's band edges, with the energies of the states that are stable or nearly so from a larger supercell of 120 atoms at four k-points", "program": "VASP 6.6.1 for the supercells and the alignment of the band edges, and our DFT code for the host's permittivities, gap in HSE06 and competing phases, with our own scripts for the search, the relaxations and the size correction", "known_error": "As it's run here, against 10 measured levels of interstitials (all in Si or Ge), this method was 0.08 eV off on average, or 7% of the gap (18% at worst), where guessing mid-gap is 27% off. Any that it didn't find in the gap (2) count as at its edge. That passed our mark. The tests of the method as it's run here weren't blind: the calculation, and our rules for which values count, were refined after results on those cases had been seen, though nothing was fitted to them. Formation energies were checked only for 8 interstitial 3d metals in Si, and were 0.43 eV (16%) from measured ones on average, and mostly too low.", "formation_energies": "They are VASP's, all lowered by 0.03 eV, which is our DFT code's difference from it on single points at a charge of +1, each with its own elements. That is because VASP's PAW files here are lighter."}, "values": {"host_band_gap_in_HSE06_eV": 2.0, "stable_charges": [2, 1, 0, -1, -2], "transition_levels": [{"charges": "+2/+1", "above_valence_band_eV": 0.39, "below_conduction_band_eV": 1.61}, {"charges": "+1/0", "above_valence_band_eV": 1.31, "below_conduction_band_eV": 0.68}, {"charges": "0/-1", "above_valence_band_eV": 1.36, "below_conduction_band_eV": 0.64}, {"charges": "-1/-2", "above_valence_band_eV": 1.94, "below_conduction_band_eV": 0.06}], "formation_energy_with_fermi_level_at_valence_band_top_eV": {"+3": -0.63, "+2": -0.93, "+1": -0.54, "0": 0.77, "-1": 2.13, "-2": 4.07}, "formation_energy_with_fermi_level_in_mid_gap_eV": 0.46, "growth_for_these_energies": {"chemical_potentials_from_elements_at_0_K_eV": {"Co": 0.0}}, "unpaired_electrons": {"+2": null, "+1": 2, "0": 1, "-1": 0, "-2": 1}, "capture_of_a_carrier": {"check_of_the_relaxation_energy": {"method": "r²SCAN+rVV10 in VASP, on its own structures, corrected for each cell's size", "in_the_first_supercell_at_one_k_point_eV": 1.08, "in_120_atoms_with_four_k_points_eV": 0.92, "note": "If the defect's level is nearly degenerate, those four can hide a real Jahn–Teller distortion, and that cell's value may itself be too low."}, "charge_before": 0, "captures": "hole", "zero_phonon_line_eV": 1.31, "relaxation_energy_eV": 1.08, "mean_phonon_energy_meV": null, "huang_rhys_factor": null, "classical_barrier_to_nonradiative_capture_eV": null, "emission_peak_if_radiative_eV": null, "emission_width_at_300_K_eV": null}}, "bader_charges": {"method": "Bader's partition of r²SCAN+rVV10's density in our DFT code, on VASP's structures and spins, in units of e. They are usually much smaller than formal charges.", "by_the_cell's_charge": {"+2": {"guest": 0.65, "nearest_neighbours": [{"element": "Se", "count": 6, "mean_charge": -0.35, "in_the_perfect_crystal": -0.34}]}, "+1": {"guest": 0.62, "nearest_neighbours": [{"element": "Se", "count": 6, "mean_charge": -0.38, "in_the_perfect_crystal": -0.34}]}, "0": {"guest": 0.41, "nearest_neighbours": [{"element": "As", "count": 2, "mean_charge": 0.37, "in_the_perfect_crystal": 0.53}, {"element": "Se", "count": 3, "mean_charge": -0.41, "in_the_perfect_crystal": -0.38}]}, "−1": {"guest": 0.24, "nearest_neighbours": [{"element": "As", "count": 3, "mean_charge": 0.37, "in_the_perfect_crystal": 0.54}, {"element": "Se", "count": 3, "mean_charge": -0.38, "in_the_perfect_crystal": -0.36}]}, "−2": {"guest": 0.31, "nearest_neighbours": [{"element": "As", "count": 3, "mean_charge": 0.31, "in_the_perfect_crystal": 0.54}, {"element": "Se", "count": 3, "mean_charge": -0.43, "in_the_perfect_crystal": -0.36}]}}}, "second_code": {"method": "Our DFT code repeated the stable states in r²SCAN+rVV10 as single points on VASP's structures and spins, with its own PAW files and its own energies of the elements. It then searched each for a lower electronic state, with the spin free and the atoms held. The structures, the band edges, any change in a larger supercell and any hydrogen-like estimate are taken from the first calculation, so those aren't checked.", "levels_above_valence_band": {"(+2/+1)": {"VASP_eV": 0.39, "dft_eV": 0.38, "difference_as_percent_of_the_gap": -0.4}, "(+1/0)": {"VASP_eV": 1.31, "dft_eV": 1.35, "difference_as_percent_of_the_gap": 1.9}, "(0/−1)": {"VASP_eV": 1.36, "dft_eV": 1.39, "difference_as_percent_of_the_gap": 1.4}, "(−1/−2)": {"VASP_eV": 1.94, "dft_eV": 1.95, "difference_as_percent_of_the_gap": 0.5}}, "formation_energy_from_the_elements_in_mid_gap": {"VASP_eV": 0.49, "dft_eV": 0.46, "difference_as_percent": -6.5}, "search_by_charge": {"+2": "It found no state more than 0.05 eV lower.", "+1": "It found no state more than 0.05 eV lower.", "0": "It found no state more than 0.05 eV lower.", "−1": "It found no state more than 0.05 eV lower.", "−2": "It found no state more than 0.05 eV lower."}}, "g0w0": {"method": "Our DFT code ran G₀W₀ from r²SCAN, without spin–orbit coupling, on the host's own cell, with a k-mesh of 4×2×2, and on the defect's closed shells, with the supercell's 60 sites and one k-point. A closed shell's quasiparticle gives the level with the atoms held, and our own code corrects that for the cell's size, taking its charge as a point. VASP's energy of the relaxation that follows is added where an electron leaves, and subtracted where one arrives. A level that takes several electrons at once is the mean of its steps. These levels weren't converged in the cell's size or checked against measurements, and a d or f level can depend strongly on the functional from which G₀W₀ starts.", "host's_gap_eV": 2.13, "levels": {"(0/−1)": {"r²SCAN+rVV10's_level_as_percent_of_HSE06's_gap": 68, "G₀W₀'s_level_above_its_valence_band_eV": 1.43, "as_percent_of_its_gap": 67, "steps": [{"from_charge": -1, "to_charge": 0, "G₀W₀'s_level_with_the_atoms_held_eV": 0.99, "r²SCAN+rVV10's_relaxation_energy_eV": 0.5, "change_in_a_larger_supercell_eV": -0.06}]}}}}, "HSE06": {"method": {"name": "HSE06 supercell at one k-point, with the atoms relaxed from where r²SCAN+rVV10 left them after a search in PBEsol, and also from where the other hybrid did, and corrected for its size, with r²SCAN+rVV10's changes of energy in a larger supercell of 120 atoms at four k-points", "program": "Our DFT code, after the semilocal runs in VASP 6.6.1, with our own scripts for the search, the relaxations and the size correction", "known_error": "As it's run here, against 9 measured levels of interstitials (all in Si or Ge), this method was 0.13 eV off on average, or 12% of the gap (28% at worst), where guessing mid-gap is 26% off. Any that it didn't find in the gap (2) count as at its edge. That missed our pass mark, since it lacked over a fifth of the levels. It gave no value for 1 more. The tests of the method as it's run here weren't blind: the calculation, and our rules for which values count, were refined after results on those cases had been seen, though nothing was fitted to them."}, "values": {"host_band_gap_eV": 2.04, "stable_charges": [2, 1, 0, -2], "further_charges_may_be_stable": true, "transition_levels": [{"charges": "+2/+1", "above_valence_band_eV": 0.56, "below_conduction_band_eV": 1.48}, {"charges": "+1/0", "above_valence_band_eV": 1.64, "below_conduction_band_eV": 0.4}, {"charges": "0/-2", "above_valence_band_eV": 1.97, "below_conduction_band_eV": 0.07}], "capture_of_a_carrier": {"charge_before": 2, "captures": "electron", "zero_phonon_line_eV": 1.48, "relaxation_energy_eV": 0.12, "mean_phonon_energy_meV": 19, "huang_rhys_factor": 6.3, "classical_barrier_to_nonradiative_capture_eV": 3.91, "emission_peak_if_radiative_eV": 1.36, "emission_width_at_300_K_eV": 0.19}}}, "DD-RSH-CAM": {"method": {"name": "DD-RSH-CAM supercell at one k-point, with the atoms relaxed from where r²SCAN+rVV10 left them after a search in PBEsol, and also from where the other hybrid did, and corrected for its size, with r²SCAN+rVV10's changes of energy in a larger supercell of 120 atoms at four k-points", "program": "Our DFT code, after the semilocal runs in VASP 6.6.1, with our own scripts for the search, the relaxations and the size correction", "known_error": "As it's run here, against 9 measured levels of interstitials (all in Si or Ge), this method was 0.23 eV off on average, or 20% of the gap (54% at worst), and mostly too high, where guessing mid-gap is 26% off. Any that it didn't find in the gap (2) count as at its edge. That missed our pass mark, since it lacked over a fifth of the levels. It gave no value for 1 more. The tests of the method as it's run here weren't blind: the calculation, and our rules for which values count, were refined after results on those cases had been seen, though nothing was fitted to them."}, "values": {"host_band_gap_eV": 2.16, "stable_charges": [2, 1, 0, -1], "transition_levels": [{"charges": "+2/+1", "above_valence_band_eV": 1.51, "below_conduction_band_eV": 0.64}, {"charges": "+1/0", "above_valence_band_eV": 1.56, "below_conduction_band_eV": 0.59}, {"charges": "0/-1", "above_valence_band_eV": 1.82, "below_conduction_band_eV": 0.34}], "capture_of_a_carrier": {"charge_before": 1, "captures": "hole", "zero_phonon_line_eV": 1.51, "relaxation_energy_eV": 0.18, "mean_phonon_energy_meV": 24, "huang_rhys_factor": 7.5, "classical_barrier_to_nonradiative_capture_eV": 2.45, "emission_peak_if_radiative_eV": 1.33, "emission_width_at_300_K_eV": 0.24}}}}, "formation_energy_from_the_elements_in_mid_gap": {"about": "The guest comes from its element at 0 K, and any atom that it replaces returns to its own, so no compound limits their chemical potentials. The Fermi level is in the middle of HSE06's gap, and each method has its own lowest charge there. The elements have r²SCAN's structures and magnetic orders in each method, but for weak moments and moves worth under 0.05 eV, and any change that r²SCAN found in a larger supercell is added in each. Unless it's noted otherwise, the r²SCAN and rev-vdW-DF2 values are VASP's, shifted by our DFT code's difference from it on single points in r²SCAN. The HSE06 value comes from the same code and supercells as its levels, with no dispersion forces. The rev-vdW-DF2 value comes from single points in VASP on r²SCAN's structures and spins, at each charge within 0.5 eV of the lowest in r²SCAN. HSE06's and rev-vdW-DF2's formation energies haven't been checked against measurements. HSE06's value rests on elemental Co, and a hybrid is poorly suited to a magnetic metal.", "r²SCAN+rVV10": {"program": "VASP, shifted towards our DFT code", "charge": 1, "energy_eV": 0.46}, "HSE06": {"program": "our DFT code", "charge": 1, "energy_eV": -0.2, "by_charge_with_fermi_level_at_valence_band_top_eV": {"+2": -1.78, "+1": -1.22, "0": 0.42, "−2": 4.35}}, "rev-vdW-DF2": {"program": "VASP, shifted towards our DFT code", "charge": 1, "energy_eV": 0.73}, "agreement": {"on_the_sign": "they disagree", "spread_eV": 0.93, "spread_as_percent_of_the_mean_size": 201}}, "explaining_quantities": {"about": "These are for the first supercell, and the charges that came out stable, except those whose energy is only an estimate. Each functional relaxes from the last one's structure, and stops once it's predicted to gain under 8 meV more (16 in r²SCAN, after its first step), so distances may be a few hundredths of an Å off its own minimum, or still the last one's. One k-point can split bonds that should be equal, by as much as 6% for a soft centre in a narrow gap, and so a splitting of that size doesn't show a real distortion. A guest's move off its site may be false too. Orbitals are Kohn–Sham ones at the supercell's one k-point, which misses the band edges, and count from that functional's own valence-band top with no correction for the cell's charge, so they aren't transition levels. The nearest atoms needn't all be bonded.", "host_band_edges_on_r²SCAN+rVV10's_structure_with_the_mean_potentials_aligned": {"r²SCAN+rVV10": {"valence_band_top_eV": 0.0, "conduction_band_bottom_eV": 1.48}, "HSE06": {"valence_band_top_eV": -0.25, "conduction_band_bottom_eV": 1.75}}, "host_static_permittivity_in_r²SCAN_principal_values": [7.4, 12.0, 14.9], "r²SCAN+rVV10": {"moments_and_shares": "within VASP's atomic spheres", "by_charge": {"+2": {"is_settled": false, "nearest_atoms_Å": {"Se": [2.43, 2.43, 2.44, 2.44, 2.79, 2.8]}, "largest_move_of_a_host_atom_Å": 0.26, "the_cell's_moment_μB": 1, "moment_on_the_guest_μB": 1.21, "highest_filled_orbital": {"eV": -0.16, "percent_on_the_guest": 11}, "lowest_empty_orbital": {"eV": 0.66, "percent_on_the_guest": 43}}, "+1": {"nearest_atoms_Å": {"Se": [2.5, 2.5, 2.51, 2.52, 2.77, 2.79]}, "largest_move_of_a_host_atom_Å": 0.18, "the_cell's_moment_μB": 2, "moment_on_the_guest_μB": 1.81, "highest_filled_orbital": {"eV": 0.33, "percent_on_the_guest": 82}, "lowest_empty_orbital": {"eV": 1.55, "percent_on_the_guest": 1}}, "0": {"nearest_atoms_Å": {"Se": [2.29, 2.47, 2.66], "As": [2.31, 2.36]}, "largest_move_of_a_host_atom_Å": 0.69, "the_cell's_moment_μB": 1, "moment_on_the_guest_μB": 1.28, "highest_filled_orbital": {"eV": 0.32, "percent_on_the_guest": 35}, "lowest_empty_orbital": {"eV": 1.42, "percent_on_the_guest": 18}}, "-1": {"nearest_atoms_Å": {"As": [2.25, 2.36, 2.38], "Se": [2.34, 2.35, 2.35]}, "largest_move_of_a_host_atom_Å": 0.59, "the_cell's_moment_μB": 0, "highest_filled_orbital": {"eV": 0.49, "percent_on_the_guest": 60}, "lowest_empty_orbital": {"eV": 1.57, "percent_on_the_guest": 9}}}}, "HSE06": {"moments_and_shares": "Hirshfeld's and Voronoi's, in our DFT code", "by_charge": {"+2": {"nearest_atoms_Å": {"Se": [2.57, 2.57, 2.57, 2.58, 2.8, 2.8]}, "largest_move_of_a_host_atom_Å": 0.2, "the_cell's_moment_μB": 3, "moment_on_the_guest_μB": 2.58, "highest_filled_orbital": {"eV": -0.18, "percent_on_the_guest": 3}, "lowest_empty_orbital": {"eV": 1.87, "percent_on_the_guest": 50}}, "+1": {"nearest_atoms_Å": {"Se": [2.52, 2.52, 2.56, 2.56, 2.79, 2.81]}, "largest_move_of_a_host_atom_Å": 0.16, "the_cell's_moment_μB": 2, "moment_on_the_guest_μB": 1.86, "highest_filled_orbital": {"eV": 0.14, "percent_on_the_guest": 19}, "lowest_empty_orbital": {"eV": 2.13, "percent_on_the_guest": 1}}, "0": {"nearest_atoms_Å": {"Se": [2.32, 2.55, 2.71], "As": [2.38, 2.4]}, "largest_move_of_a_host_atom_Å": 0.74, "the_cell's_moment_μB": 1, "moment_on_the_guest_μB": 1.59, "highest_filled_orbital": {"eV": 0.45, "percent_on_the_guest": 14}, "lowest_empty_orbital": {"eV": 1.91, "percent_on_the_guest": 10}}}}, "DD-RSH-CAM": {"moments_and_shares": "Hirshfeld's and Voronoi's, in our DFT code", "by_charge": {"+2": {"nearest_atoms_Å": {"Se": [2.62, 2.62, 2.62, 2.62, 2.83, 2.83]}, "largest_move_of_a_host_atom_Å": 0.2, "the_cell's_moment_μB": 3, "moment_on_the_guest_μB": 2.8, "highest_filled_orbital": {"eV": -0.22, "percent_on_the_guest": 1}, "lowest_empty_orbital": {"eV": 2.19, "percent_on_the_guest": 2}}, "+1": {"nearest_atoms_Å": {"Se": [2.59, 2.59, 2.64, 2.64, 2.8, 2.81]}, "largest_move_of_a_host_atom_Å": 0.2, "the_cell's_moment_μB": 2, "moment_on_the_guest_μB": 2.77, "highest_filled_orbital": {"eV": 1.58, "percent_on_the_guest": 3}, "lowest_empty_orbital": {"eV": 2.12, "percent_on_the_guest": 1}}, "0": {"nearest_atoms_Å": {"Se": [2.41, 2.68, 2.86], "As": [2.53, 2.59]}, "largest_move_of_a_host_atom_Å": 0.9, "the_cell's_moment_μB": 3, "moment_on_the_guest_μB": 2.77, "highest_filled_orbital": {"eV": 1.01, "percent_on_the_guest": 8}, "lowest_empty_orbital": {"eV": 2.21, "percent_on_the_guest": 2}}, "-1": {"nearest_atoms_Å": {"Se": [2.43, 2.45], "As": [2.48, 2.63]}, "largest_move_of_a_host_atom_Å": 1.24, "the_cell's_moment_μB": 2, "moment_on_the_guest_μB": 2.71, "highest_filled_orbital": {"eV": 0.75, "percent_on_the_guest": 8}, "lowest_empty_orbital": {"eV": 1.88, "percent_on_the_guest": 3}}}}}, "structure": {"host": {"relaxed_in": "r²SCAN+rVV10", "relaxed_by": "our DFT code", "cell": {"a": 4.322, "b": 9.996, "c": 12.807, "beta": 109.2}, "sites": [["As", "4e", 0.108, 0.1757, 0.4892], ["As", "4e", 0.3747, 0.1973, 0.7645], ["Se", "4e", 0.1281, 0.6193, 0.5974], ["Se", "4e", 0.3178, 0.0911, 0.3468], ["Se", "4e", 0.4401, 0.702, 0.3782]], "starting_structure": "a measured one from the Crystallography Open Database"}, "defect_in_r²SCAN+rVV10": {"supercell_vectors_Å": [[0.0, 9.996, 0.0], [0.104, 0.0, 12.094], [12.967, 0.0, 0.006]], "the_16_nearest_atoms_from_the_guest_by_charge_Å": {"+2, not settled": [["Se", -0.16, 2.01, 1.36], ["Se", 0.15, -2.01, -1.36], ["Se", 1.81, 1.06, -1.25], ["Se", -1.81, -1.06, 1.25], ["Se", 2.25, -1.2, 1.13], ["Se", -2.26, 1.2, -1.13], ["As", 0.31, 2.05, -2.97], ["As", -0.31, -2.05, 2.96], ["As", 1.66, -3.31, 0.16], ["As", -1.66, 3.31, -0.16], ["As", -2.61, -3.12, 0.1], ["As", 2.6, 3.12, -0.1], ["Se", -0.15, 4.14, -1.88], ["Se", 0.15, -4.14, 1.88], ["As", 1.76, -2.9, -3.22], ["As", -1.76, 2.9, 3.22]], "+1": [["Se", 1.86, 1.13, -1.23], ["Se", -1.87, -1.12, 1.22], ["Se", -0.19, 2.07, 1.41], ["Se", 0.18, -2.07, -1.43], ["Se", 2.24, -1.2, 1.1], ["Se", -2.25, 1.21, -1.12], ["As", -0.37, -2.02, 2.94], ["As", 0.35, 2.03, -2.95], ["As", 1.65, -3.33, 0.14], ["As", -1.67, 3.33, -0.16], ["As", 2.62, 3.2, -0.14], ["As", -2.63, -3.19, 0.12], ["Se", 0.15, -4.13, 1.88], ["Se", -0.17, 4.13, -1.9], ["As", 1.7, -2.99, -3.21], ["As", -1.72, 2.99, 3.2]], "0": [["Se", -1.23, 1.02, 1.64], ["As", 1.05, 1.93, -0.71], ["As", 1.84, -1.34, -0.59], ["Se", -1.0, -0.4, -2.22], ["Se", -1.11, -2.25, 0.91], ["As", -2.73, -1.25, -0.68], ["As", 1.76, -1.5, 2.76], ["Se", -0.54, 3.26, -2.05], ["Se", 1.15, -3.4, -1.63], ["As", -2.55, -1.4, 2.78], ["Se", 3.28, -0.39, -2.33], ["Se", 3.66, 1.38, 1.3], ["Se", 1.15, 3.93, 0.65], ["As", -0.41, -2.58, -3.26], ["As", -3.54, 2.24, -0.37], ["Se", 3.19, -2.53, 1.05]], "-1": [["As", -2.03, -0.82, -0.5], ["Se", 0.39, 0.95, -2.11], ["Se", -1.57, 1.6, 0.7], ["Se", 0.82, -1.64, 1.47], ["As", 2.19, -0.83, -0.29], ["As", 0.08, 0.81, 2.24], ["Se", 2.95, 1.28, 0.66], ["Se", -3.44, 0.65, -1.99], ["Se", -3.53, -1.47, 1.34], ["As", 1.98, -0.24, -3.55], ["Se", 0.52, -3.31, -2.34], ["Se", -1.31, -0.38, 3.94], ["As", -2.03, -0.3, -3.73], ["As", -1.0, -4.1, -0.62], ["Se", -1.74, 3.85, -1.67], ["Se", 0.36, 4.63, 0.99]], "-2": [["As", -1.84, 1.26, 0.6], ["As", 0.06, -0.74, -2.21], ["Se", 0.99, 1.68, -1.31], ["Se", 0.52, -0.59, 2.25], ["Se", -1.48, -1.74, -0.7], ["As", 2.31, 0.65, 0.33], ["Se", 3.03, -1.42, -0.73], ["Se", -3.24, -0.16, 2.09], ["Se", -3.44, 1.53, -1.17], ["Se", 0.67, 3.6, 1.74], ["Se", -1.3, 0.67, -3.79], ["As", 2.08, 0.81, 3.58], ["As", -1.9, 0.87, 3.8], ["As", 1.24, -4.26, 0.73], ["Se", -1.5, -3.5, 2.43], ["As", -3.97, -0.56, -2.21]]}}}, "notes": {"on all the methods": ["Charges from +3 to −3 were calculated, in a supercell of 60 atoms whose images lie 10.0 Å apart. There, at one mean-value k-point, away from Γ, VASP relaxed 204 defect structures with PBEsol, and then, with r²SCAN+rVV10, the best at each charge that the defect held. A relaxation stops, often at its first step in the second functional, once it is predicted to gain under 4 meV more in the first or 8 meV in the second (16 after its first step), and that gain is counted. One that runs out of steps may have up to 50 meV left. The size correction (after Kumagai and Oba) uses a static permittivity of 7.4 to 14.9 by axis. Of the structures in PBEsol, 84 began from random places, at charges of +3, +2, +1, 0, −1, −2 and −3, and seven of these came to no usable end. Where PBEsol left other forms near the best there, the lowest few were relaxed in r²SCAN+rVV10 too. Last, eight in PBEsol began from the best structure of a nearby charge. That stage, with its finds carried to nearby charges, lowered the first supercell's own state by 0.24 eV at 0 and 0.20 eV at −2.", "Only its likeliest places and some random ones were calculated, so a lower one may have been missed.", "A guest that takes a host atom's site, and leaves that atom between the others, can count as this defect too, but the search often misses such forms. The values aren't compared with those of the two as separate defects, which may cost less.", "Only the nearest neighbours are listed, so longer bonds may be left out.", "Every value leaves out spin–orbit coupling, which in r²SCAN+rVV10 hardly changes the host's gap.", "The host was relaxed with its symmetry kept. On a coarser k-mesh that both codes took, VASP's gap with the supercell's PAW files differs from our DFT code's in HSE06 by −0.006 eV (−0.3%), and in DD-RSH-CAM by +0.011 eV (+0.5%).", "DD-RSH-CAM's share of exact exchange comes from the electronic permittivity in r²SCAN, and wasn't made self-consistent. Fitted to the screening in the random-phase approximation on r²SCAN's bands, its inverse range is 1.20 Å⁻¹.", "The search can still miss a lower structure. In 91 settled defects of a random sample, twelve further random starting structures at each charge that they held lowered the least energy at some Fermi level by over 0.1 eV in 11, in r²SCAN's first supercell. The median of those falls was 0.4 eV (17% of the gap), and the largest 1.9 eV. Counting unstable charges too, 27 of 424 states fell by over 0.1 eV. This record's values include no such further random structures.", "At a charge of 0 and −2, the stage with random starts replaced the search's earlier state, for a gain of under 0.5 eV. That earlier state didn't go on to any larger supercell or hybrid, where it could be the lower. ", "To scale any error here, 0.1 eV is 5% of this crystal's gap in HSE06. The tests and other runs of ours that the methods' notes cite mostly used earlier builds of the programs."], "on r²SCAN+rVV10": ["At a charge of +2, HSE06's search found another spin lower, by up to 0.38 eV. That may not have been run or counted in r²SCAN, so its energy there may be too high, and a level wrong or missing.", "Aligned by the mean electrostatic potential, HSE06's valence-band top lies 0.25 eV below r²SCAN+rVV10's, and its conduction-band bottom 0.26 eV above r²SCAN+rVV10's, whose gap is 1.48 eV with the supercell's settings. Unless it is said below, a deep level stays put while those edges move, so its depth changes by that edge's shift.", "With r²SCAN+rVV10, VASP also relaxed the states that are stable or nearly so in a larger supercell, of 120 atoms whose images lie 15.7 Å apart, and corrected them likewise. That changed their energies by +0.12 eV at +3, +0.02 eV at +2, +0.01 eV at +1, 0.00 eV at 0, −0.06 eV at −1, −0.07 eV at −2 and 0.00 eV at −3. In that cell they and the perfect crystal were last relaxed with four k-points in place of one, which by itself changed their energies by up to 0.04 eV. The results include those changes, while the structures and the relaxation that follows a capture are the first cell's. Any other charge takes the change of the nearest one that was repeated. Counting from the valence-band top, the first cell alone gave (+2/+1) at 0.40 eV; (+1/0) at 1.32 eV; (0/−1) at 1.41 eV; (−1/−2) at 1.95 eV.", "At a charge of +1, with two unpaired electrons and 91% of the atoms' spin on one Co, it has 6 Se at 2.50 to 2.79 Å.", "At a charge of 0 the defect can capture a hole from the valence-band top, which frees 1.31 eV. The atoms then rearrange, by 37.2 amu^½ Å in mass-weighted distance, and give 1.08 eV to phonons, so the emission peaks at 0.23 eV. Of that relaxation, 0.04 eV is the correction for the cell's size, mostly for the ions' polarisation beyond it. The motion and its forces are only those within the cell. An atom moves by 1.5 Å or more, even to the nearest copy of the final structure. Any error in HSE06's gap passes into these energies. So this capture's relaxation probably includes a step from one well to another, which one pair of parabolas doesn't describe, and no phonon energy, Huang–Rhys factor, barrier or width is given. This isn't the light of a transition within Co's own d or f shells, which wasn't calculated. By these energies so much of what the capture frees goes to phonons that it would hardly give light, so its peak is only for information. In our tests of an earlier version of this method in GaN, emission peaks were 0.15 to 0.9 eV too low, or 4 to 26% of its gap.", "At a charge of +3 and −3 at least one starting structure didn't settle, or moved atoms too far out for this cell, and is left out. Where Co has a partly filled d or f shell, its levels are less sure, since r²SCAN misplaces such a shell. The spin isn't settled, since in the first supercell, with three unpaired electrons the charge of +2 lies only about 0.10 eV higher than with one. That near the conduction-band bottom, and at so high a charge, (−1/−2) may not lie in the gap at all, given the error of the correction for the cell's size.", "These numbers aren't settled, and are only for information. With the Fermi level at the valence-band top, the formation energy came out at 6.22 eV at a charge of −3.", "The level (−1/−2) lies inside r²SCAN's own conduction band, and would leave the gap if it moved with that edge to HSE06's. The charge 0 is stable by only 0.02 eV, which is within this method's error, so it may not be stable at all.", "The formation energies count from the elements at 0 K, and not from a real growth, since a compound that limits that is held out so that predictions can be checked on it. So they don't tell how readily the defect forms, and may be below zero."], "on HSE06": ["Our DFT code then relaxed the perfect cell and 15 of the defect's structures in HSE06, on the same lattice but without dispersion forces. The perfect cell's atoms moved by up to 0.03 Å, which gained 0.11 eV, and the defect's structures were given the same moves beforehand. The valence-band top and the gap of 2.04 eV are HSE06's by our DFT code for the crystal's own cell, whose atoms were relaxed likewise, but on a k-mesh and with its symmetry kept. That widened the gap by 0.04 eV.", "At each structure's end our DFT code searched for a lower electronic state, with the net spin free. The atoms were held in that search, so it can miss a state that is lower only once they have moved. At a charge of +2 the state that counts is that search's, with three unpaired electrons, and lies 0.38 eV below the state with one unpaired electron from which the search began, which is part of its gain on relaxing. At a charge of −1 the state that counts is that search's, with opposed moments and no net spin, and lies 0.14 eV below the state with no net spin from which the search began, which is part of its gain on relaxing.", "At a charge of 0 the defect was also relaxed from the structure and spin that it has in DD-RSH-CAM, which gave no clearly lower state that it holds tightly. At a charge of −1 the defect was also relaxed from the structure and spin that it has in DD-RSH-CAM, which gave no clearly lower state that it holds tightly. At a charge of −2 the defect was also relaxed from the structure and spin that it has in DD-RSH-CAM, which gave no clearly lower state that it holds tightly. At a charge of −3 the defect was also relaxed from the structure and spin that it has in DD-RSH-CAM, which gave no clearly lower state that it holds tightly.", "With r²SCAN+rVV10, VASP also relaxed the states that are stable or nearly so in a larger supercell, of 120 atoms whose images lie 15.7 Å apart, and corrected them likewise. That changed their energies by +0.12 eV at +3, +0.02 eV at +2, +0.01 eV at +1, 0.00 eV at 0, −0.06 eV at −1, −0.07 eV at −2 and 0.00 eV at −3. In that cell they and the perfect crystal were last relaxed with four k-points in place of one, which by itself changed their energies by up to 0.04 eV. HSE06 wasn't run in that cell, and its energies at those charges are given the same changes. Any other charge takes the change of the nearest one that was repeated.", "As the Fermi level rises through the gap, the defect's charge goes from +2 to +1, then 0, then −2. (+2/+1) lies 0.56 eV above the valence-band top and 1.48 eV below the conduction-band bottom. (+1/0) lies 1.64 eV above the valence-band top and 0.40 eV below the conduction-band bottom. (0/−2) lies 1.97 eV above the valence-band top and 0.07 eV below the conduction-band bottom. It takes more than one electron at once, but there the charge −1 lies 0.07 eV higher, so near that a negative U isn't shown.", "Counting from the valence-band top, the study from r²SCAN+rVV10's energies, in HSE06's gap of 2.00 eV on r²SCAN's structure, has (+2/+1) at 0.39 eV; (+1/0) at 1.31 eV; (0/−1) at 1.36 eV; (−1/−2) at 1.94 eV.", "At a charge of +2, with three unpaired electrons and 86% of the atoms' spin on one Co, it has 6 Se at 2.57 to 2.80 Å. At a charge of +1, with two unpaired electrons and 91% of the atoms' spin on one Co, it has 6 Se at 2.52 to 2.81 Å.", "The defect's own relaxation in HSE06 gained 0.04 eV at +3, 0.40 eV at +2, 0.02 eV at +1, 0.07 eV at 0, 0.17 eV at −1, 0.09 eV at −2 and 0.80 eV at −3.", "At a charge of +2 the defect can capture an electron from the conduction-band bottom, which frees 1.48 eV. The atoms then move, by 2.5 amu^½ Å in mass-weighted distance, and give 0.12 eV to phonons, so the emission peaks at 1.36 eV. Of that relaxation, 0.03 eV is the correction for the cell's size, mostly for the ions' polarisation beyond it. The motion and its forces are only those within the cell. By the forces that set off that motion, the phonons' mean energy is 19 meV, and so the Huang–Rhys factor is 6.3. That makes the band 0.11 eV wide at half its height in the cold, and 0.19 eV at 300 K. The two states' parabolas cross 3.9 eV up, which is the classical barrier to capture without light. Any error in HSE06's gap passes into these energies. Stiff modes rule the phonons' mean energy, so the Huang–Rhys factor is a lower bound. This isn't the light of a transition within Co's own d or f shells, which wasn't calculated. This hybrid's light, as it's calculated here, wasn't checked against measurement. This capture's relaxation rests on one k-point in the first supercell, and has no usable check on more. ", "At a charge of +3 and −3 at least one starting structure didn't settle, or moved atoms too far out for this cell, and is left out. Where Co has a partly filled d or f shell, its levels are less sure, since its starting structures and spins come from semilocal functionals, and a hybrid too can misplace such a shell. That near the conduction-band bottom, and at so high a charge, (0/−2) may not lie in the gap at all, given the error of the correction for the cell's size."], "on DD-RSH-CAM": ["Our DFT code then relaxed the perfect cell and 15 of the defect's structures in DD-RSH-CAM, on the same lattice but without dispersion forces. The perfect cell's atoms moved by up to 0.03 Å, which gained 0.12 eV, and the defect's structures were given the same moves beforehand. That widened the gap by 0.04 eV. DD-RSH-CAM's share of exact exchange falls from 100% at short range to 11% at long range, which is the inverse of the crystal's electronic permittivity, and is half way between at 0.4 Å.", "At each structure's end our DFT code searched for a lower electronic state, with the net spin free. The atoms were held in that search, so it can miss a state that is lower only once they have moved. At a charge of +3 it found a state 2.08 eV lower, with a net moment of 2.0 μB, which isn't counted, since a carrier is in a band or a wide orbital there, which gains too much by exchange with itself in so small a cell. At a charge of +2 the state that counts is that search's, with three unpaired electrons, and lies 1.35 eV below the state with one unpaired electron from which the search began, which is part of its gain on relaxing. At a charge of +1 the state that counts is that search's, with two unpaired electrons, and lies 0.21 eV below the state with two unpaired electrons from which the search began, which is part of its gain on relaxing. At a charge of 0 the state that counts is that search's, with three unpaired electrons, and lies 0.65 eV below the state with one unpaired electron from which the search began, which is part of its gain on relaxing. At a charge of −1 the state that counts is that search's, with two unpaired electrons, and lies 2.53 eV below the state with no net spin from which the search began, which is part of its gain on relaxing.", "At a charge of 0 the defect was also relaxed from the structure and spin that it has in HSE06, which gave no clearly lower state that it holds tightly. At a charge of −1 the defect was also relaxed from the structure and spin that it has in HSE06, which gave no clearly lower state that it holds tightly. At a charge of −2 the defect was also relaxed from the structure and spin that it has in HSE06, which gave no clearly lower state that it holds tightly. At a charge of −3 the defect was also relaxed from the structure and spin that it has in HSE06, which gave no clearly lower state that it holds tightly.", "With r²SCAN+rVV10, VASP also relaxed the states that are stable or nearly so in a larger supercell, of 120 atoms whose images lie 15.7 Å apart, and corrected them likewise. That changed their energies by +0.12 eV at +3, +0.02 eV at +2, +0.01 eV at +1, 0.00 eV at 0, −0.06 eV at −1, −0.07 eV at −2 and 0.00 eV at −3. In that cell they and the perfect crystal were last relaxed with four k-points in place of one, which by itself changed their energies by up to 0.04 eV. DD-RSH-CAM wasn't run in that cell, and its energies at those charges are given the same changes. Any other charge takes the change of the nearest one that was repeated.", "As the Fermi level rises through the gap, the defect's charge goes from +2 to +1, then 0, then −1. (+2/+1) lies 1.51 eV above the valence-band top and 0.64 eV below the conduction-band bottom. (+1/0) lies 1.56 eV above the valence-band top and 0.59 eV below the conduction-band bottom. (0/−1) lies 1.82 eV above the valence-band top and 0.34 eV below the conduction-band bottom.", "Counting from the valence-band top, the study from r²SCAN+rVV10's energies, in HSE06's gap of 2.0 eV, has (+2/+1) at 0.39 eV; (+1/0) at 1.31 eV; (0/−1) at 1.36 eV; (−1/−2) at 1.94 eV. That puts (+2/+1) 1.61 eV, (+1/0) 0.68 eV, (0/−1) 0.64 eV and (−1/−2) 0.06 eV below HSE06's conduction-band bottom.", "At a charge of +2, with three unpaired electrons and 93% of the atoms' spin on one Co, it has 6 Se at 2.62 to 2.83 Å. At a charge of +1, with two unpaired electrons and 77% of the atoms' spin on one Co, it has 6 Se at 2.59 to 2.81 Å.", "At a charge of +1 the defect can capture a hole from the valence-band top, which frees 1.51 eV. The atoms then move, by 2.7 amu^½ Å in mass-weighted distance, and give 0.18 eV to phonons, so the emission peaks at 1.33 eV. Of that relaxation, 0.05 eV is the correction for the cell's size, mostly for the ions' polarisation beyond it. The motion and its forces are only those within the cell. By the forces that set off that motion, the phonons' mean energy is 24 meV, and so the Huang–Rhys factor is 7.5. That makes the band 0.16 eV wide at half its height in the cold, and 0.24 eV at 300 K. The two states' parabolas cross 2.5 eV up, which is the classical barrier to capture without light. Any error in DD-RSH-CAM's gap passes into these energies. Stiff modes rule the phonons' mean energy, so the Huang–Rhys factor is a lower bound. This isn't the light of a transition within Co's own d or f shells, which wasn't calculated. This hybrid's light, as it's calculated here, wasn't checked against measurement. This capture's relaxation rests on one k-point in the first supercell, and has no usable check on more. ", "At a charge of +3 and −3 at least one starting structure didn't settle, or moved atoms too far out for this cell, and is left out. Where Co has a partly filled d or f shell, its levels are less sure, since its starting structures and spins come from semilocal functionals, and a hybrid too can misplace such a shell.", "The charge +1 is stable by only 0.03 eV, which is within this method's error, so it may not be stable at all."]}, "run_times": ["HSE06 single point, with a search for lower states, in our DFT code, 2 runs (60 to 61 atoms): 488 to 1,625 s each on 8 vCPUs (AMD EPYC, Intel Xeon).", "HSE06 relaxation, with a search for lower states, in our DFT code, 17 runs (60 to 61 atoms): 535 to 13,214 s each on 8 vCPUs (AMD EPYC, Intel Xeon).", "HSE06 band edges of the host in our DFT code, 2 runs (20 atoms): 71 to 85 s each on 16 vCPUs (AMD EPYC, Intel Xeon).", "HSE06 relaxation of the host's own cell in our DFT code (20 atoms): 133 s on 8 vCPUs (Intel Xeon).", "DD-RSH-CAM single point, with a search for lower states, in our DFT code, 2 runs (60 to 61 atoms): 627 to 6,762 s each on 8 vCPUs (AMD EPYC).", "DD-RSH-CAM relaxation, with a search for lower states, in our DFT code, 17 runs (60 to 61 atoms): 773 to 20,438 s each on 8 vCPUs (AMD EPYC, Intel Xeon).", "DD-RSH-CAM band edges of the host in our DFT code, 2 runs (20 atoms): 46 to 106 s each on 16 vCPUs (AMD EPYC, Intel Xeon).", "DD-RSH-CAM relaxation of the host's own cell in our DFT code (20 atoms): 84 s on 8 vCPUs (AMD EPYC).", "HSE06 single point of a reference in our DFT code (2 atoms): 239 s on 8 vCPUs (AMD EPYC).", "r²SCAN+rVV10 single point, with a search for lower states, in our DFT code, 6 runs (60 to 61 atoms): 86 to 577 s each on 8 vCPUs (AMD EPYC, Intel Xeon).", "r²SCAN+rVV10 single point of a reference in our DFT code (2 atoms): 22 s on 8 vCPUs (AMD EPYC).", "G₀W₀ of the host in our DFT code (20 atoms): 187 s on 16 vCPUs (Intel Xeon).", "G₀W₀ of a doped supercell in our DFT code (61 atoms): 97 s on 16 vCPUs (AMD EPYC)."]}